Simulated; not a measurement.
{"formula": "Zr6CCl14", "space_group": "Cmce", "property": "refractive index and optical absorption", "method": {"name": "r²SCAN by independent particles, moved to HSE06's gap, without excitons, local fields, phonons or spin–orbit coupling", "program": "dft", "known_error": "In our tests on 54 crystals with direct gaps over 1.2 eV, it missed the refractive index measured below the gap by 3% on average, while Abbe numbers were about a quarter too high, and absorption near the edge was often only half the measured."}, "notes": ["The onsets share the error of HSE06's gap. In our tests on 150 semiconductors to which it gave 1 to 4 eV, HSE06 missed the measured gap by 0.3 eV on average, and was up to about 1 eV too narrow in ionic ones.", "Coordinates of k are in the reciprocal axes of the conventional cell.", "The remaining notes are on the crystal's structure and ground state.", "The gap of a halide in r²SCAN is typically 25 to 35% too narrow, by our tests."], "caution": "Some of these results are doubtful; see the notes after them.", "values": {"refractive_index_at_long_wavelengths": 2.43, "electronic_permittivity": 5.9, "refractive_index_at_589_nm": 3.17, "refractive_index_at_589_nm_by_polarisation": {"along a": 3.44, "along b": 3.08, "along c": 3.0}, "birefringence_at_long_wavelengths": 0.064, "birefringence_at_589_nm": 0.444, "abbe_number": null, "onset_of_direct_absorption_at_1_per_μm_eV": 1.99, "onset_above_band_gap_eV": 0.07, "onset_of_direct_absorption_at_10_per_μm_eV": 2.12, "direct_absorption_at_589_nm_per_μm": 8.5, "efficiency_of_an_ideal_solar_cell_0.5_μm_thick_by_direct_absorption_percent": 18.7}, "structure": {"cell": {"a": 14.171, "b": 12.741, "c": 11.577}, "sites": [["Zr", "8f", 0, 0.1466, 0.106], ["Zr", "16g", 0.1157, 0.0696, 0.8829], ["C", "4a", 0, 0, 0], ["Cl", "8d", 0.2504, 0, 0], ["Cl", "8e", 0.25, 0.3493, 0.25], ["Cl", "8f", 0, 0.1579, 0.7376], ["Cl", "16g", 0.1237, 0.0883, 0.2486], ["Cl", "16g", 0.1243, 0.242, 0.991]], "relaxed_in": "r²SCAN", "starting_structure": "a measured one from the Crystallography Open Database"}, "ground_state": {"method": "r²SCAN", "program": "dft", "energy_above_hull_meV_per_atom": 0, "magnetic_order": "none"}, "notes_on_the_results": {"notes": ["Every transition is moved up by 0.47 eV, which makes the least direct gap 1.94 eV, as in HSE06. That is also its band gap, to within 0.02 eV.", "The transition across r²SCAN's least direct gap, at the zone-boundary point k = (1, 0, 0), is weak: its Kane energy 2|p|²/m is 0.12 eV, as a mean over polarisations (0.00 along a, 0.00 along b and 0.37 along c). The first transition at that point whose mean Kane energy is 1 eV or more lies 0.84 eV higher.", "Some polarisation reaches 1 per μm at 1.95 eV, and at 2.07 eV all of them do, a spread of 0.12 eV. By axis, it is first reached at 2.07 eV along a, 2.02 eV along b and 1.95 eV along c.", "Up to 9 eV, the mean ε₂, smoothed by 0.1 eV, has peaks of 2.3 at 2.2 eV, 16 at 3.0 eV, 4.5 at 6.2 eV and 5.2 at 8.7 eV.", "Light of 589 nm lies above the direct gap, so the index there is the real part of a complex one, which we haven't tested and which can change fast with the wavelength. The mean index rises by 0.5609 from 656 to 486 nm, for an Abbe number of 3.9, which doesn't count, since the crystal absorbs at or near those wavelengths.", "Sunlight (AM1.5G) offers 16.5 mA/cm² above the band gap of 1.92 eV, of which a film 500 nm thick on a mirror, with no reflection at its front, absorbs 12.6. With only the radiative loss of a perfect absorber with that gap, a film's efficiency would be 18.7%."]}, "run_times": {"this_property": ["HSE06 single point with band energies (42 atoms, 4 k-points, bands at 3 k-points): 17 s on 32 vCPUs (AMD EPYC).", "r²SCAN single point with independent-particle optics (42 atoms, 16 k-points, 8-point k-mesh for the optics, 423 bands, k·p interpolation between the k-points): 5.3 min on 4 vCPUs (AMD EPYC).", "r²SCAN single point with independent-particle optics (42 atoms, 16 k-points, 1 k-point for the optics, 122 empty bands): 34 s on 16 vCPUs (AMD EPYC).", "Together these used 39 vCPU-minutes."]}}